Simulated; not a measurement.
{"formula": "BaBiAsO6", "space_group": "P312", "property": "band gap under pressure", "method": {"name": "r²SCAN, from cells of slightly less and more volume with the shape and atoms relaxed, at 0 K", "program": "dft", "known_error": "In our tests of r²SCAN on nine mostly stiff crystals without moments, the gap's dE/d ln V was on average 1.0 eV from the measured one and its dE/dP 7 meV per GPa, though a soft crystal's error per GPa can be many times that."}, "notes": ["The slopes leave out spin–orbit coupling, which can change them.", "The remaining notes are on the crystal's structure and ground state.", "The gap in r²SCAN is typically 20 to 30% too narrow, by our tests."], "structure": {"cell": {"a": 5.277, "c": 5.786}, "sites": [["Ba", "1a", 0, 0, 0], ["Bi", "1d", "1/3", "2/3", 0.5], ["As", "1f", "2/3", "1/3", 0.5], ["O", "6l", 0.4003, 0.0355, 0.6898]], "relaxed_in": "r²SCAN", "starting_structure": "a calculated one from the Alexandria database"}, "values": {"gap_slope_with_pressure_meV_per_GPa": 45.1, "gap_slope_with_log_volume_eV": -3.99, "least_direct_gap_slope_with_log_volume_eV": -3.95, "hydrostatic_bulk_modulus_GPa": 88.6}, "ground_state": {"method": "r²SCAN", "program": "dft", "energy_above_hull_meV_per_atom": 106, "band_gap_eV": 2.21, "band_gap_with_spin_orbit_eV": 2.24, "magnetic_order": "none"}, "notes_on_the_results": {"notes": ["With 2% less and more volume (steps of 0.02 in ln V), and the shape and atoms relaxed, the pressure changes by +1.85 and −1.69 GPa, which is a bulk modulus of 88.6 GPa. Each 1% of volume changes a by 0.19% and c by 0.61%.", "The r²SCAN gap changes by +80 meV when squeezed and by −80 meV when stretched, so dE/d ln V is −3.99 eV and dE/dP is 45.1 meV per GPa.", "The least direct gap changes by +79 meV when squeezed and by −79 meV when stretched, so its dE/d ln V is −3.95 eV and its dE/dP is 44.6 meV per GPa."]}, "run_times": {"this_property": ["r²SCAN relaxation in a fixed cell, 5 runs (9 atoms, 7×7×7 k-mesh): from 9 s (1 step) to 14 s (4 steps) on 16 vCPUs (Intel Xeon), summing to 57 s.", "r²SCAN single point with band energies, 3 runs (9 atoms, 81 k-points, bands at 40 k-points): 20 s each on 4 vCPUs (Intel Xeon), summing to 60 s.", "Together these used 19 vCPU-minutes."]}}